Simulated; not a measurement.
{"formula": "Ba3Zn2Ga9", "space_group": "Immm", "property": "orbital make-up of the electronic states", "method": {"name": "r²SCAN, with Löwdin's projections of the states", "program": "our DFT code", "known_error": "In our tests on 61 crystals, our DFT code and VASP agreed within 0.05 eV on a centre and 1 point on a share nine times in ten, but another choice of orbitals often changes a share by 10 to 60% of itself, and typically moves a centre by 0.1 eV, or by 0.3 for an early metal's d and 0.7 for a metal's p."}, "notes": ["Our DFT code projects the states on free atoms' orbitals, made orthogonal by Löwdin's method, and our own script averages over energy, so counts and shares are approximate.", "A shell's centre is the mean energy of the middle 80% of its filled states, over all its element's atoms, and its marks are the means around their 10% and 90% points. Its count includes its share of the bonds, so a formally empty shell has one too.", "In our tests against measurement (in arXiv:1505.05245 and arXiv:2007.11150), r²SCAN put the d states of Zn and Cd 1.6 to 3.2 eV too high.", "Energies are from the Fermi level, and states are counted down to −17 eV. A shell may have gaps between its marks, so its centre is a mean and needn't be a level. Weight in a distant band can pull a mark far out, and the centre too.", "Densities of states are of both spins, and are converged to about 5%, except beside narrow peaks and in dips. Those at the Fermi level are averaged over about 0.1 eV, so beside a steep edge they take in its tail.", "The rest of the states lies in shells that aren't named, such as most elements' outer s, or in no orbital, as between the atoms. Most metals' empty p shells aren't projected on, so their neighbours' counts and shares take in part of that weight.", "The empty d shell of Ba is projected on for the shares, and not for the counts.", "The d shell of Ba is wide enough to take in part of the neighbours' states, so its weight at the Fermi level can be too high.", "These states are calculated without spin–orbit coupling, which would split Ba 5p."], "structure": {"cell": {"a": 4.625, "b": 10.003, "c": 13.749}, "sites": [["Ba", "2a", 0, 0, 0], ["Ba", "4i", 0, 0, 0.3114], ["Zn", "4h", 0, 0.2169, 0.5], ["Ga", "2d", 0.5, 0, 0.5], ["Ga", "8l", 0, 0.2725, 0.151], ["Ga", "8l", 0, 0.3643, 0.3399]], "relaxed_in": "r²SCAN", "starting_structure": "a guess, made by putting other elements into a known structure and scaling its cell"}, "values": {"filled_shells": {"Ba 5p": {"electrons_per_atom": 5.9, "centre_eV": -13.5, "lower_mark_eV": -13.7, "upper_mark_eV": -11.8}, "Zn 3d": {"electrons_per_atom": 10.0, "centre_eV": -7.53, "lower_mark_eV": -7.7, "upper_mark_eV": -7.3}, "Ga 4s": {"electrons_per_atom": 1.3, "centre_eV": -6.08, "lower_mark_eV": -8.8, "upper_mark_eV": -2.4}, "Ga 4p": {"electrons_per_atom": 2.4, "centre_eV": -2.84, "lower_mark_eV": -8.4, "upper_mark_eV": -0.6}}, "states_at_the_fermi_level_per_eV_per_atom": 0.39, "mean_states_per_eV_per_atom_in_ranges_from_the_fermi_level": {"−1.5 to 0 eV": 0.48, "−0.3 to 0 eV": 0.32, "0 to 0.3 eV": 0.37, "0 to 1.5 eV": 0.36}, "shares_at_the_fermi_level_percent": {"Ga 4p": 52, "Ba 5d": 24, "Ga 4s": 13, "the rest": 11}, "states_at_the_fermi_level_per_eV_per_atom_of_its_element": {"Ba 5d": 0.43, "Zn 3d": 0.009, "Ga 4s": 0.075, "Ga 4p": 0.31}}, "ground_state": {"method": "r²SCAN", "program": "our DFT code", "energy_above_hull_meV_per_atom": 127, "magnetic_order": "none"}, "notes_on_the_results": {"notes": ["Within 1.5 eV of the Fermi level the density of states, per eV and atom and averaged over about 0.1 eV, is highest (0.71) at −1.25 eV. It stays above half of that from −2.23 to −0.48 eV, which reaches beyond those 1.5 eV. Within 1.5 eV of the Fermi level it is lowest (0.30) at −0.30 eV."]}, "run_times": {"this_property": ["Our DFT code, r²SCAN single point with density of states, 2 runs (14 atoms, 9×9×9 k-mesh, 16×16×16 k-mesh for the density of states): 91 s to 1.9 min each on 16 vCPUs (AMD EPYC).", "Of these, the runs added for the analysis of the shells (methods run: r²SCAN) used 30 vCPU-minutes.", "Of these, the runs added for the analysis of the Fermi level (methods run: r²SCAN) used 24 vCPU-minutes.", "A calculation may also rest on runs that weren't added for it."]}}